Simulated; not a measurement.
{"material": "amorphous Tb₂O₃ on monolayer WS₂", "family": "amorphous insulators on monolayer channels", "design": {"channel": "WS2", "host": "Tb", "guest": null, "share": 0.3, "nitrogen": 0}, "what": "band alignment of amorphous Tb₂O₃ and monolayer WS₂, as the mean of 16 stacks", "method": "A stack is periodic, with one perfect trigonal prismatic sheet of 12 formula units between the two faces of a film of the insulator. The film was melted and quenched alone by the learned potential PET-MAD, with every mass set to 25 u, and four hydrogens on each face, which extra anions balance (two H₂O in an oxide). Restraints kept it within 21 Å, the anions apart, and each hydrogen on an anion near its face. That potential, with D3's dispersion, laid the sheet on the film and set the stack's height. Then r²SCAN+rVV10 relaxed its atoms for up to about eight steps at Γ, and r²SCAN at one other k-point lined up the sheet and the film's middle by the potentials at their atoms. The insulator's edges are medians over 6 cells of the glass alone, which PET-MAD quenched and r²SCAN relaxed. They are from PBE0 with 1/ε∞ of exact exchange, in one snapshot of PET-MAD's zero-point and 300 K vibrations. The sheet is cut from the 2H crystal, as r²SCAN+rVV10 relaxes that. Its edges are the free sheet's in HSE06, each moved as spin–orbit coupling moves r²SCAN's. The code is our DFT code, but for the crystal, the spin–orbit shifts and the glass's ε∞, which are VASP's. The optical permittivity is from r²SCAN in VASP.", "check_against_measurements": {"summary": "This method failed its check, against 20 barriers for holes by photoemission on MoS₂ and WS₂ of one or more layers. A change of insulator was 1.31 eV off (root mean square), where 0.5 was allowed and predicting no change gives 1.28. The values were 1.0 eV off, and the worst, one each of TiO₂ and ZnO, 2.5 eV. Three changes of channel on silica were 0.95 eV off, against 0.57. Six conduction edges by internal photoemission were from 0.4 eV too low to 1.4 eV too high. These figures are from before hydrogen was tethered to the anions in the melt. The channel's gap, which the barrier for electrons subtracts, is unchecked, as are the density, the permittivity and the bonds.", "properties": {}}, "known_limit": "Where our DFT code holds a lanthanide's 4f shell in the core, it uses pslibrary's PAW files with an added f projector. That projector was set by agreement with VASP, so a repeat in VASP isn't wholly independent.", "caveats": ["The barriers rest on the dipoles of the film's faces, which the potential and the assumed amount of hydrogen set, and the standard errors leave that out. The potential feels no long-range field, and nothing keeps a film unpolarised. So a stack's barriers are for the film's middle, between faces whose own can differ by 2 eV. An insulator that is grown on a sheet may meet it quite differently, and its screening of the sheet's gap isn't included.", "A stack has a gap if r²SCAN gives it over 0.3 eV at its one k-point. The others are averaged in, and the mean is unsound if they are the majority.", "The learned potential treated Tb as Y. DFT has Tb with its 4f shell in the core, so the edges leave out any 4f levels.", "By our own rule, a cell is partly crystallised if its cations' strongest Bragg peak is over half a perfect crystal's. Glassy ones have 0.15 to 0.4 of it, and some lie between.", "The hybrid's gaps of these glasses can miss those of real films by about 2 eV either way. Silica's is 9.9 eV against a measured 8.9 (Afanas'ev and Stesmans, 2000).", "The quick quench leaves defects in some films, such as molecules of water, or silicon with under four anions."], "percent_of_stacks_with_a_gap": 100.0, "channel_gap_ev": 2.09, "values": {"electron_barrier_ev": 2.764, "hole_barrier_ev": 0.304, "insulator_gap_ev": 5.158, "density_g_cm3": 7.695, "optical_permittivity": 3.812}, "standard_errors_of_sampling": {"electron_barrier_ev": 0.115, "hole_barrier_ev": 0.083, "insulator_gap_ev": 0.106, "density_g_cm3": 0.06, "optical_permittivity": 0.028}, "standard_deviation_between_stacks_ev": 0.304, "with_the_glass_edges_from": {"r2scan": {"electron_barrier_ev": 2.15, "hole_barrier_ev": -0.584}, "hse06": {"electron_barrier_ev": 2.485, "hole_barrier_ev": 0.052}, "dielectric_dependent_pbe0_at_rest": {"electron_barrier_ev": 2.864, "hole_barrier_ev": 0.493}}, "partly_crystallised_but_counted_with_the_rest": {"stacks": "6 of 16", "cells_of_the_glass": "3 of 6"}, "estimate_for_four_sheets": {"how": "No such stack was calculated. Four free sheets' edges are placed by the potentials at their outermost sheet's atoms, in the monolayer's line-up. They are from a 6×6 k-mesh, which can widen the gap by about 0.1 eV.", "electron_barrier_ev": 2.799, "hole_barrier_ev": 0.685, "channel_gap_ev": 1.674}, "definitions": "The barrier for holes is the channel's valence edge less the insulator's, and that for electrons is the insulator's conduction edge less the channel's. By our own rule, the glass's valence edge passes over one filled level for every 20 anions, which in oxides usually puts it 0.2 to 0.7 eV under the highest, and with nitrogen can put it further. Its conduction edge passes over up to as many empty levels that are spread over fewer than ten atoms.", "run_times": ["r²SCAN and HSE06 on the channel in our DFT code, 2 runs (3 to 12 atoms): 22 to 28 s each on 16 vCPUs (AMD EPYC, Intel Xeon).", "melt, quench and vibrations of the glass with PET-MAD, 6 runs (95 atoms): 2,027 to 2,539 s each on 4 vCPUs (AMD EPYC).", "r²SCAN relaxation of the glass in our DFT code, 6 runs (95 atoms): 109 to 561 s each on 16 vCPUs (AMD EPYC, Intel Xeon).", "levels of the glass in our DFT code, once with HSE06 and twice with dielectric-dependent PBE0, 6 runs (95 atoms): 208 to 405 s each on 16 vCPUs (AMD EPYC).", "melt and quench of the film with PET-MAD, 16 runs (117 atoms): 1,512 to 6,710 s each on 4 vCPUs (AMD EPYC).", "relaxation of the sheet on the film with PET-MAD and D3, 16 runs (153 atoms): 226 to 657 s each on 4 vCPUs (AMD EPYC, Intel Xeon).", "r²SCAN+rVV10 relaxation of the stack in our DFT code, 16 runs (153 atoms): 69 to 399 s each on 16 vCPUs (AMD EPYC, Intel Xeon)."]}